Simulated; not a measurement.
{"formula": "Na4NiMn3S8", "space_group": "R-3m", "property": "electric field gradients and quadrupole couplings", "method": {"name": "r²SCAN", "program": "our DFT code", "known_error": "In our tests on 74 crystals, none a known magnet or with a U, 83 quadrupole couplings lay typically 10% from the measured ones, but small ones can be far off, and in four salts with nearly degenerate d orbitals Fe's Mössbauer splittings were mostly 1.6 to 3 times too large."}, "notes": ["The gradients are for atoms at rest. Vzz is the tensor's principal value of largest size. A coupling is the size of eQVzz/h, for the isotope's tabulated quadrupole moment Q (Stone, IAEA, INDC(NDS)-0833, 2021). A site's number counts its element's sites in the structure's order.", "The gradient at Ni is less sure than the known error says. In our repeats of gradients over 0.3 × 10²¹ V/m² that passed our other checks, our DFT code's and VASP's sizes differed by over a quarter at 17 of 48 sites of Ni and 12 of 44 of Ir, against 4% of all others.", "The gradients are those of the magnetic state, whose order, uneven filling of the orbitals or slight distortion can give a site a gradient or an asymmetry that the structure's symmetry forbids. Where it makes a site's atoms differ, the largest is given. An NQR line leaves out the hyperfine field of that order, which would split it.", "The remaining notes are on the crystal's structure and ground state.", "Without a U, r²SCAN can turn an insulating sulfide or selenide with moments into a metal, as r²SCAN did GaV₄S₈ in our tests, though most such metals had no gap in HSE06 either.", "r²SCAN can give a metal moments that are too large, or that the real one lacks, and can choose the wrong order."], "caution": "Some of these results are doubtful; see the notes after them.", "values": {"sites": {"Na1": {"Vzz_1e21_V_per_m2": -0.63, "asymmetry": 0.0, "Vzz_axis": "along c", "isotope": "23Na", "quadrupole_coupling_size_MHz": 1.58, "highest_NQR_line_MHz": 0.792}, "Na2": {"Vzz_1e21_V_per_m2": -0.63, "asymmetry": 0.4, "Vzz_axis": "at 25° to its shortest bond (to S)", "isotope": "23Na", "quadrupole_coupling_size_MHz": 1.57, "highest_NQR_line_MHz": 0.808}, "Ni": {"Vzz_1e21_V_per_m2": 0.46, "asymmetry": 0.0, "isotope": "61Ni", "quadrupole_coupling_size_MHz": 1.8, "highest_NQR_line_MHz": 0.902}, "Mn": {"Vzz_1e21_V_per_m2": -0.98, "asymmetry": 0.99, "isotope": "55Mn", "quadrupole_coupling_size_MHz": 7.8, "highest_NQR_line_MHz": 2.07}, "S1": {"Vzz_1e21_V_per_m2": -2.56, "asymmetry": 0.0, "isotope": "33S", "quadrupole_coupling_size_MHz": 4.29, "highest_NQR_line_MHz": 2.15}, "S2": {"Vzz_1e21_V_per_m2": -4.44, "asymmetry": 0.68, "isotope": "33S", "quadrupole_coupling_size_MHz": 7.45, "highest_NQR_line_MHz": 4.01}}}, "structure": {"cell": {"a": 7.15, "c": 19.444}, "sites": [["Na", "3a", 0, 0, 0], ["Na", "9e", 0.5, 0, 0], ["Ni", "3b", 0, 0, 0.5], ["Mn", "9d", 0.5, 0, 0.5], ["S", "6c", 0, 0, 0.2377], ["S", "18h", 0.1648, 0.8352, 0.1012]], "relaxed_in": "r²SCAN", "starting_structure": "a calculated one from the Alexandria database"}, "ground_state": {"method": "r²SCAN", "program": "our DFT code", "energy_above_hull_meV_per_atom": 25, "magnetic_order": "ferrimagnetic"}, "notes_on_the_results": {"notes": ["At Ni, Mn, S1 and S2, a coarser mesh of k-points may change the gradient by up to a quarter, or by 0.04 × 10²¹ V/m² where it is small.", "Where the asymmetry is near 1, Vzz's sign and axis say little."]}, "run_times": {"this_property": ["Our DFT code, r²SCAN single point with electric field gradients, 2 runs (16 atoms, spin-polarised): 13 s (7×7×7 k-mesh) and 81 s (9×9×9 k-mesh) on 16 vCPUs."]}}